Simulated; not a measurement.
{"formula": "YNi2Ir3", "space_group": "P6/mmm", "property": "optical response and colour of a metal", "method": {"name": "r²SCAN", "program": "dft", "known_error": "In our tests on 21 metals, its reflectance near 633 nm missed the measured one by 4 percentage points in the median, but by 19 to 28 in copper, TiN and AuAl₂, and in an earlier test by 38 in VN."}, "notes": ["The spectrum is that of independent particles, without local fields or spin–orbit coupling. The free electrons' damping isn't calculated, but taken as 0.1 eV. The transitions between bands are smeared by 0.1 eV, and their lifetimes, which would smooth peaks and dips, are left out.", "A reflectance is a flat surface's at normal incidence, and the colour is that of its mirror reflection in daylight. They and ε are means over polarisations. The film is free-standing and has that mean ε, and the sunlight is AM1.5G. The sphere is far smaller than the wavelength, and a value for a range is a mean over photon energy. The dip is the lowest clear local minimum from 390 to 750 nm, and its place is only rough.", "The lowest plasmon is taken as the first energy at which ε₁ rises through zero with an ε₂ under 2, or under 5 if that zero is sharp. The strongest peak of energy loss can lie far higher. Over 8 eV ε₁ often grazes zero, so the plasmon can be many eV wide, and another zero could have counted. Its energy hasn't been tested against measurement."], "structure": {"cell": {"a": 5.186, "c": 4.018}, "sites": [["Y", "1a", 0, 0, 0], ["Ni", "2c", "1/3", "2/3", 0], ["Ir", "3g", 0.5, 0, 0.5]], "relaxed_in": "r²SCAN", "starting_structure": "a calculated one, made by putting other elements into a structure from the Materials Project or the Crystallography Open Database and relaxing it with the learned potential PET-OMat"}, "values": {"unscreened_plasma_energy_of_free_electrons_eV": 4.94, "least_unscreened_plasma_energy_over_polarisations_eV": 4.37, "polarisation_of_plasmon_and_onset": "across c", "lowest_plasmon_eV": 15.07, "interband_onset_eV": null, "reflectance_percent": {"450 nm": 63, "550 nm": 65, "633 nm": 68, "650 nm": 67}, "permittivity_at_633_nm": {"ε1": -12, "ε2": 30}, "dip_in_reflectance": {"wavelength_nm": 480, "reflectance_percent": 61}, "interband_ε2": {"0.5 eV": 77, "0.75 eV": 65, "1 eV": 58, "1.25 eV": 57, "1.5 eV": 40, "2 eV": 28, "3 eV": 16, "5 eV": 5.0}, "plasmonic_quality_−ε1/ε2_at_633_nm": 0.42, "colour_CIELAB": {"L*": 85, "a*": 1, "b*": 2, "C*": 3}, "sunlight_absorbed_by_an_opaque_piece_percent": 31, "daylight_through_a_10_nm_film_percent": 16, "width_of_hyperbolic_range_eV": 0.0, "absorption_of_a_small_sphere_in_water_um2_per_um3": {"400 to 700 nm": 11, "700 to 1350 nm": 3.2}, "mean_interband_ε2_from_800_to_2500_nm": 58}, "ground_state": {"method": "r²SCAN", "program": "dft", "energy_above_hull_meV_per_atom": 11, "magnetic_order": "none"}, "notes_on_the_results": {"notes": ["The free electrons' plasma energy is 4.94 eV (5.2 across c and 4.4 along c). The plasmon is given for light polarised across c, where the crystal conducts best. That polarisation's ε₁ first rises through zero at 9.83 eV, but with an ε₂ of 2.3 that is too damped to count as a plasmon. With such a loss a zero counts only if its width is under a fifth of its energy, and this one's width is 5.11 eV. The lowest zero that is sharp, or has little loss, is the plasmon at 15.07 eV.", "Up to 8 eV, the mean ε₂ of the transitions between bands has a local peak of 5.0 at 7.5 eV. For light polarised across c, the ε₂ of the transitions between bands is already over 1 at 0.3 eV, the lowest energy that is looked at, so no onset is given. A clear window, in which it stays under 1 just above the plasmon, is looked for only where the plasmon lies under 5 eV.", "At 633 nm, by axis, ε is −6.7 + 29i across c and −24 + 31i along c. Depending on the polarisation, it reflects 64% across c and 76% along c, a contrast of 12 points.", "The absorption of a small sphere of it in water has no strong, clear peak between 0.5 and 5 eV, but rises to 105 μm² per μm³ by 5 eV. The sphere's plasmon needs ε₁ near −3.5 and a small ε₂.", "From 0.60 eV to 1.02 eV, ε₁ is negative for one polarisation and positive for another, and that is the widest of several such stretches. But to count as hyperbolic it has to be larger in size than ε₂ in both, and no such range is 0.05 eV wide. Within that stretch it comes nearest at 0.72 eV, where ε is −42 + 66i across c and 14 + 85i along c."]}, "run_times": {"this_property": ["r²SCAN single point with independent-particle optics (6 atoms, 891 k-points, 59 empty bands, k·p interpolation between the k-points): 9.9 min on 4 vCPUs (AMD EPYC)."]}}